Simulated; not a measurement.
{"formula": "PrPmO2(O2)", "space_group": "Cm", "property": "band gap", "method": {"name": "HSE06, without phonons or spin–orbit coupling", "program": "our DFT code", "known_error": "In our tests on crystals other than halides to which it gave 4 to 6 eV, HSE06 missed 14 measured band gaps by 0.4 eV on average, nearly always too narrow, and 28 edges of absorption by as much, either way."}, "notes": ["HSE06's band edges were sought on its k-mesh, at points where the ground state's bands lie at or near their edges, and where its own levels pointed to a narrower gap. So a place that symmetry doesn't fix is usually taken from those bands, and is only rough.", "Real 4f levels can lie within the gap, and absorb light below it.", "Coordinates of k are in the reciprocal axes of the conventional cell.", "The remaining notes are on the crystal's structure and ground state.", "Pr and Pm are calculated as trivalent, with their 4f electrons held in the core, so those moments and levels are left out. Their PAW files are pslibrary's, regenerated with an added f projector that was set by agreement with VASP.", "Pr's filled 4f level can really lie above the anions' bands, and narrow the gap greatly. Pr₂O₃'s measured optical gap is 3.9 eV (quoted by Boust et al., arXiv:2110.00400), while in our test HSE06 gave 5.3 with Pr's 4f shell frozen."], "structure": {"cell": {"a": 6.726, "b": 4.037, "c": 6.521, "beta": 97.92}, "sites": [["Pr", "2a", 0, 0, 0], ["Pm", "2a", 0.3965, 0, 0.4623], ["O", "2a", 0.0469, 0, 0.3778], ["O", "2a", 0.3518, 0, 0.0944], ["O", "2a", 0.6212, 0, 0.7984], ["O", "2a", 0.7762, 0, 0.6559]], "relaxed_in": "r²SCAN", "starting_structure": "a calculated one from the Alexandria database"}, "values": {"band_gap_eV": 5.25, "gap_type": "indirect", "valence_top_at": "zone-boundary point k = (0.5, 0.5, −0.5)", "conduction_bottom_at": "near k = (0.99, 0.33, −0.51)", "least_direct_gap_eV": 5.47, "least_direct_gap_at": "near k = (0.99, 0.33, −0.51)"}, "ground_state": {"method": "r²SCAN", "program": "our DFT code", "energy_above_hull_meV_per_atom": 3, "band_gap_eV": 4.04, "magnetic_order_without_4f_moments": "none"}, "run_times": {"this_property": ["Our DFT code, HSE06 single point with band energies (6 atoms, 64 k-points, bands at 9 k-points): 54 s on 16 vCPUs (Intel Xeon)."]}}